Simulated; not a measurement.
{"formula": "LaAgSnTe3", "space_group": "P2_1/m", "property": "relaxed structure and formation energy", "method": {"name": "r²SCAN+rVV10", "program": "dft", "known_error": "On compounds with a large volume per atom in our tests, it missed measured formation enthalpies by 0.06 eV per atom and volumes by 1.7% on average. Its competing phases and elements may have used any of our builds. Put on one zero, their energies agreed within 0.13 meV per atom in nine of ten, but about one magnetic run in fifty ended in another state."}, "notes": ["A learned potential took the relaxation's first steps, and DFT finished it. No distortion of lower symmetry was looked for, except any that an order of spins or orbitals brings, so the crystal may be unstable against one.", "The values with spin–orbit coupling rest on a further run, with no atom moved. All the others leave it out.", "The hull is built from a list of measured and predicted phases of these elements, in the same method. Most of those were relaxed by a learned potential and then loosely by DFT, which in a few left the potential's cell as it was.", "In our tests the cohesive energies of 22 transition metals missed by 0.4 eV per atom on average, and a compound carries its elements' errors in proportion.", "A label such as Te1 counts that element's sites, in the structure's order.", "Our list of phases has no other structure of this formula, so none was compared.", "r²SCAN+rVV10 puts Cu's and Ag's filled d levels too high, so such a compound's gap is typically 0.6 to 1.1 eV too narrow, and can close."], "structure": {"cell": {"a": 9.117, "b": 4.36, "c": 9.734, "beta": 102.48}, "sites": [["Ag", "2e", 0.0784, 0.25, 0.0772], ["La", "2e", 0.1764, 0.25, 0.7387], ["Sn", "2e", 0.6628, 0.25, 0.6546], ["Te", "2e", 0.0931, 0.25, 0.3746], ["Te", "2e", 0.5832, 0.25, 0.3354], ["Te", "2e", 0.7512, 0.25, 0.0018]], "relaxed_in": "r²SCAN+rVV10", "before_relaxation": {"source": "a calculated one from the Alexandria database", "space_group": "P2_1/m", "cell": {"a": 9.213, "b": 4.382, "c": 9.826, "beta": 101.08}, "sites": [["Ag", "2e", 0.0786, 0.25, 0.0801], ["La", "2e", 0.1703, 0.25, 0.7377], ["Sn", "2e", 0.6607, 0.25, 0.657], ["Te", "2e", 0.0941, 0.25, 0.3763], ["Te", "2e", 0.5914, 0.25, 0.3401], ["Te", "2e", 0.7547, 0.25, 0.0064]]}}, "values": {"formation_energy_eV_per_atom": -0.875, "energy_above_hull_meV_per_atom": 41, "cohesive_energy_eV_per_atom": 3.94, "band_gap_eV": 0.96, "gap_is_direct": false, "least_direct_gap_eV": 1.13, "density_g_per_cm3": 6.58, "volume_Å3_per_atom": 31.48, "magnetic_order": "none", "formation_energy_with_spin_orbit_eV_per_atom": -0.865, "band_gap_with_spin_orbit_eV": 0.92, "least_direct_gap_with_spin_orbit_eV": 1.08, "dimensions_of_bonding": 3, "is_polar": false, "nearest_neighbours_Å": {"Ag–Ag": 2.85, "Ag–Te": 2.87, "Sn–Te": 3.03, "La–Te": 3.28}, "neighbours": {"Ag": "2 Ag at 2.85 Å, 4 Te (1 at 2.87, 2 at 2.88 and 1 at 2.91 Å) and 1 La at 3.60 Å [AgTe₄, with angles of 94, 99, 111 and 121°]", "La": "7 Te (2 at 3.28, 4 at 3.29 and 1 at 3.46 Å) and 1 Ag at 3.60 Å", "Sn": "6 Te at 3.03 to 3.30 Å [SnTe₆ octahedron, angles 86 to 94°]", "Te1": "1 Ag at 2.87 Å, 2 Sn at 3.17 Å and 3 La (2 at 3.29 and 1 at 3.46 Å)", "Te2": "3 Sn (1 at 3.03 and 2 at 3.14 Å) and 2 La at 3.28 Å", "Te3": "3 Ag (2 at 2.88 and 1 at 2.91 Å), 2 La at 3.29 Å and 1 Sn at 3.30 Å"}, "shortest_distances_of_other_pairs_Å": {"Ag–Sn": 3.8}, "lowest_mixture_of_other_formulas": [{"formula": "LaTe2", "space_group": "P4bm", "share_of_atoms": 0.5, "formation_energy_eV_per_atom": -1.642, "structure_is_from": "the Materials Project"}, {"formula": "SnTe", "space_group": "Fm-3m", "share_of_atoms": 0.333, "formation_energy_eV_per_atom": -0.283, "structure_is_from": "the Materials Project"}, {"formula": "Ag", "share_of_atoms": 0.167}], "energy_above_that_mixture_meV_per_atom": 41}, "notes_on_the_results": {"notes": ["Through its 4 Te, Ag shares edges with 2 Ag, 3 La and 2 Sn, and corners with 2 Ag (Ag–Te–Ag 99°), 3 La and 1 Sn. Through its 7 Te, La shares faces with 2 La, edges with 3 Ag, 2 La and 4 Sn, and corners with 3 Ag and 6 Sn. Through its 6 Te, Sn shares edges with 2 Ag, 4 La and 4 Sn, and corners with 1 Ag and 6 La.", "The formation energy is relative to fcc Ag, double hcp La, grey Sn and trigonal Te.", "No moments survive from a start with parallel spins.", "The band gap is indirect, from the zone-boundary point k = (0.5, 0, −0.5) to Γ. The least direct gap lies at the zone-boundary point k = (0.5, 0, −0.5). Here k is in the reciprocal axes of the conventional cell."]}, "run_times": {"relaxation_and_ground_state": ["The learned potential PET-MAD, first guess at the structure, which DFT may not use (12 atoms): 9 s on 4 vCPUs (Intel Xeon).", "r²SCAN+rVV10 single point, 2 runs (12 atoms): 12 s (18 k-points) and 23 s (30 k-points, spin-polarised) on 4 vCPUs (AMD EPYC).", "r²SCAN+rVV10 single point (12 atoms, 100 k-points): 11 s on 16 vCPUs (AMD EPYC).", "r²SCAN+rVV10 relaxation (12 atoms, 30 k-points, 6 steps): 12 s on 16 vCPUs (AMD EPYC).", "r²SCAN+rVV10 single point with band energies (12 atoms, 24 k-points, bands at 85 k-points): 15 s on 16 vCPUs (AMD EPYC).", "r²SCAN+rVV10 single point with band energies (12 atoms, 24 k-points, bands at 22 k-points): 21 s on 4 vCPUs (AMD EPYC).", "r²SCAN+rVV10+SOC single point with band energies (12 atoms, 18 k-points, bands at 13 k-points): 26 s on 16 vCPUs (AMD EPYC).", "Together these used 21 vCPU-minutes."]}}